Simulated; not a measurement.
{"formula": "ErTaO4", "space_group": "P2/c", "property": "band gap under pressure", "method": {"name": "r²SCAN, from cells of slightly less and more volume with the shape and atoms relaxed, at 0 K", "program": "our DFT code", "known_error": "In our tests of r²SCAN on nine mostly stiff crystals without moments, the gap's dE/d ln V was on average 1.0 eV from the measured one and its dE/dP 7 meV per GPa, though a soft crystal's error per GPa can be many times that; none of those tests used our PAW files with 4f in the core."}, "notes": ["The slopes leave out spin–orbit coupling, which can change them.", "The remaining notes are on the crystal's structure and ground state.", "Er is calculated as trivalent, with its 4f electrons held in the core, so their moment and levels are left out. Its PAW file is pslibrary's, regenerated with an added f projector that was set by agreement with VASP.", "The gap in r²SCAN is usually too narrow, but the 4f levels that are left out, above all Pr's and Tb's, can really lie inside a wide gap, and make the real one narrower still.", "The ground state's values with spin–orbit coupling are our DFT code's without it, plus the changes that VASP finds in r²SCAN, since our DFT code can't add it with our PAW files that hold 4f electrons in the core."], "caution": "Some of these results are doubtful; see the notes after them.", "values": {"gap_slope_with_pressure_meV_per_GPa": null, "gap_slope_with_log_volume_eV": null, "least_direct_gap_slope_with_log_volume_eV": null, "hydrostatic_bulk_modulus_GPa": 155}, "structure": {"cell": {"a": 5.077, "b": 5.405, "c": 5.265, "beta": 96.34}, "sites": [["Er", "2e", 0, 0.2344, 0.25], ["Ta", "2f", 0.5, 0.6978, 0.25], ["O", "4g", 0.2495, 0.0802, 0.596], ["O", "4g", 0.2655, 0.4375, 0.9913]], "relaxed_in": "r²SCAN", "starting_structure": "a calculated one from the Materials Project"}, "ground_state": {"method": "r²SCAN", "program": "our DFT code", "energy_above_hull_meV_per_atom": 0, "band_gap_eV": 4.59, "band_gap_with_spin_orbit_eV": 4.53, "magnetic_order_without_4f_moments": "none"}, "notes_on_the_results": {"notes": ["With 2% less and more volume (steps of 0.02 in ln V), and the shape and atoms relaxed, the pressure changes by +3.35 and −2.85 GPa, which is a bulk modulus of 155 GPa. Each 1% of volume changes a by 0.22%, b by 0.57% and c by 0.21%, and the angles too.", "The r²SCAN gap changes by +1 meV when squeezed and by +16 meV when stretched. Those make no single slope. The squeezed side alone gives a dE/d ln V of −0.04 eV and the stretched side 0.81, and neither counts as a result.", "The least direct gap changes by +8 meV when squeezed and by +2 meV when stretched. Those make no single slope. The squeezed side alone gives a dE/d ln V of −0.38 eV and the stretched side 0.08, and neither counts as a result."]}, "run_times": {"this_property": ["Our DFT code, r²SCAN relaxation in a fixed cell, 9 runs (12 atoms, 280 k-points): from 9 s (1 step) to 24 s (6 steps) on 16 vCPUs (AMD EPYC), summing to 2.6 min.", "Our DFT code, r²SCAN single point with band energies, 3 runs (12 atoms, 72 k-points, bands at 83 k-points): 19 to 30 s each on 4 vCPUs (AMD EPYC), summing to 69 s.", "Together these used 47 vCPU-minutes."]}}